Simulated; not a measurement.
{"formula": "NaSeO2", "space_group": "P2/c", "property": "orbital make-up of the electronic states", "method": {"name": "r²SCAN+rVV10, with Löwdin's projections of the states", "program": "our DFT code", "known_error": "In our tests on 61 crystals, our DFT code and VASP agreed within 0.05 eV on a centre and 1 point on a share nine times in ten, but another choice of orbitals often changes a share by 10 to 60% of itself, and typically moves a centre by 0.1 eV, or by 0.3 for an early metal's d and 0.7 for a metal's p."}, "notes": ["Our DFT code projects the states on free atoms' orbitals, made orthogonal by Löwdin's method, and our own script averages over energy, so counts and shares are approximate.", "A shell's centre is the mean energy of the middle 80% of its filled states, over all its element's atoms, and its marks are the means around their 10% and 90% points. Its count includes its share of the bonds, so a formally empty shell has one too.", "What a shell has below the lowest energy that is counted, as in the 2s bands of N, O and F, is left out, so its count can be short.", "Energies are from the valence-band top, and states are counted down to −12 eV. A shell may have gaps between its marks, so its centre is a mean and needn't be a level. Weight in a distant band can pull a mark far out, and the centre too.", "The shares of the highest filled and the lowest empty state are means over any states that are degenerate with them. Those within 0.3 eV can differ, since a flatter band nearby can outweigh that state.", "The rest of the states lies in shells that aren't named, such as most elements' outer s, or in no orbital, as between the atoms. Most metals' empty p shells aren't projected on, so their neighbours' counts and shares take in part of that weight.", "These states are calculated without spin–orbit coupling, which would split Se 4p.", "The remaining notes are on the crystal's structure and ground state.", "The gap in r²SCAN+rVV10 is typically 20 to 30% too narrow, by our tests."], "values": {"filled_shells": {"Se 4p": {"electrons_per_atom": 2.6, "centre_eV": -4.81, "lower_mark_eV": -6.4, "upper_mark_eV": -0.7}, "O 2p": {"electrons_per_atom": 4.9, "centre_eV": -3.25, "lower_mark_eV": -6.0, "upper_mark_eV": -1.5}}, "shares_within_0.3_eV_of_the_valence_band_top_percent": {"O 2p": 56, "Se 4p": 38, "the rest": 6}, "shares_within_0.3_eV_of_the_conduction_band_bottom_percent": {"Se 4p": 63, "O 2p": 31, "the rest": 7}, "shares_of_the_highest_filled_state_percent": {"O 2p": 54, "Se 4p": 39, "the rest": 7}, "shares_of_the_lowest_empty_state_percent": {"Se 4p": 63, "O 2p": 30, "the rest": 6}}, "structure": {"cell": {"a": 6.47, "b": 6.564, "c": 6.695, "beta": 120.98}, "sites": [["Na", "4g", 0.2444, 0.1198, 0.0124], ["Se", "4g", 0.2875, 0.3701, 0.5537], ["O", "4g", 0.1643, 0.1902, 0.6391], ["O", "4g", 0.3765, 0.2429, 0.3928]], "relaxed_in": "r²SCAN+rVV10", "starting_structure": "a calculated one from the Alexandria database"}, "ground_state": {"method": "r²SCAN+rVV10", "program": "our DFT code", "energy_above_hull_meV_per_atom": 43, "magnetic_order": "none"}, "run_times": {"this_property": ["Our DFT code, r²SCAN+rVV10 single point with density of states (16 atoms, 100 k-points, 900-point k-mesh for the density of states): 51 s on 16 vCPUs (Intel Xeon)."]}}